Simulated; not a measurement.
{"formula": "K4ZrTe4", "space_group": "P4_2/nmc", "property": "band gap", "method": {"name": "HSE06, without phonons or spin–orbit coupling, but for the values that name the coupling", "program": "dft", "known_error": "In our tests on 150 semiconductors to which it gave 1 to 4 eV, HSE06 missed the measured gap by 0.3 eV on average, and was up to about 1 eV too narrow in ionic ones."}, "notes": ["The change that spin–orbit coupling makes to the gap is from HSE06 made self-consistent with it.", "In our tests on 16 gaps under 4 eV, HSE06 with the coupling was 0.2 eV narrower than measured on average, and it can be 1 eV narrower in an ionic crystal."], "structure": {"origin_choice": 2, "cell": {"a": 9.932, "c": 7.55}, "sites": [["K", "8g", 0.25, 0.0253, 0.5837], ["Zr", "2a", 0.75, 0.25, 0.75], ["Te", "8g", 0.25, 0.5232, 0.0449]], "relaxed_in": "r²SCAN+rVV10", "starting_structure": "a calculated one from the Alexandria database"}, "values": {"band_gap_eV": 2.93, "gap_type": "direct", "valence_top_at": "Γ", "conduction_bottom_at": "Γ", "least_direct_gap_eV": 2.93, "band_gap_with_spin_orbit_eV": 2.85, "least_direct_gap_with_spin_orbit_eV": 2.85}, "ground_state": {"method": "r²SCAN+rVV10", "program": "dft", "energy_above_hull_meV_per_atom": 0, "band_gap_eV": 2.45, "band_gap_with_spin_orbit_eV": 2.38, "magnetic_order": "none"}, "run_times": {"this_property": ["HSE06 single point with band energies (18 atoms, 3×3×3 k-mesh, bands at 5 k-points): 25 s on 32 vCPUs (AMD EPYC).", "HSE06 single point (18 atoms, 8 k-points): 12 s on 32 vCPUs (AMD EPYC).", "HSE06+SOC single point (18 atoms, 8 k-points): 59 s on 32 vCPUs (AMD EPYC).", "Together these used 51 vCPU-minutes."]}}